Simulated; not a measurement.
{"formula": "MnCo4Ga5", "space_group": "P4/mmm", "property": "surface energy and work function", "of": {"face": "(1 0 1)", "termination": "CoGa, with CoGa at 0.55 Å and MnGa at 1.12 Å beneath it as cut"}, "method": {"name": "r²SCAN on a slab", "program": "dft", "known_error": "In our r²SCAN tests on four faces of Fe and Ni, work functions were 0.25 to 1.0 eV too low, and Fe's mean surface energy matched measurement; other magnets' are untested."}, "notes": ["The slab was started in the crystal's magnetic order, and no other was tried at the face.", "The surface stress is rough: in our test on one face of a metal, it went from 0.8 to 1.9 N/m with the mesh and the thickness.", "The moments are sizes, for each element's outermost atoms, however deep those lie. Each is within a sphere whose radius is about 0.4 of its atom's shortest bond, so a change in that bond at the face changes the value by that alone.", "The cut breaks 37.5 Co–Ga (2.46 to 2.48 Å), 11.7 Co–Co (2.80 to 2.89 Å), 11.7 Ga–Ga (2.89 Å), 9.4 Mn–Ga (2.63 Å) and 2.3 Mn–Mn (2.89 Å) bonds per nm², for the two new faces together.", "The slab is bare and stoichiometric. A learned potential (PET-OMat) chose its cut and starting positions, from which r²SCAN relaxed it. A reconstruction may have been missed, and no other thickness was tried.", "The remaining notes are on the crystal's structure and ground state.", "r²SCAN puts the magnetic metals Cr, Fe and Co too low in energy beside many of their compounds, so one that has been made can seem unstable, most of all where that element is among its competing phases.", "r²SCAN can give a metal moments that are too large, or that the real one lacks, and can choose the wrong order."], "structure": {"cell": {"a": 2.888, "c": 14.476}, "sites": [["Mn", "1a", 0, 0, 0], ["Co", "2g", 0, 0, 0.2092], ["Co", "2g", 0, 0, 0.4034], ["Ga", "1d", 0.5, 0.5, 0.5], ["Ga", "2h", 0.5, 0.5, 0.1142], ["Ga", "2h", 0.5, 0.5, 0.3069]], "relaxed_in": "r²SCAN", "starting_structure": "a calculated one from the Alexandria database", "slab": {"atoms": 80, "thickness_A": 11.3, "surface_cell": {"a": 2.89, "b": 29.52, "gamma": 90.0}}}, "values": {"surface_energy_J_per_m2": 1.94, "work_function_eV": 4.2, "tensile_surface_stress_averaged_over_directions_N_per_m": 1.8, "outer_atoms_move_out_from_slab_middle_A": {"Ga": 0.03, "Co": -0.07}, "moment_within_spheres_of_topmost_atoms_μB": {"Co": 1.61, "Mn": 3.64}, "their_moment_within_spheres_in_the_crystal_μB": {"Co": 0.71, "Mn": 3.18}}, "ground_state": {"method": "r²SCAN", "program": "dft", "energy_above_hull_meV_per_atom": 33, "magnetic_order": "antiferromagnetic"}, "run_times": {"this_property": ["The learned potential PET-OMat, first guess at the structure, which DFT may not use (20 atoms): 11 s on 4 vCPUs (AMD EPYC).", "The learned potential PET-OMat, screening and relaxations of candidate slabs, 3 runs (at most 96 atoms): from 54 s (1 face) to 2.5 min (5 faces) on 16 vCPUs, summing to 5.1 min.", "r²SCAN relaxation in a fixed cell (20 atoms, 169 k-points, spin-polarised, cell with vacuum, 4 steps): 2.5 min on 4 vCPUs (AMD EPYC).", "r²SCAN relaxation in a fixed cell, 4 runs (spin-polarised, cell with vacuum): from 74 s (40 atoms, 91 k-points, 5 steps) to 12 min (80 atoms, 26 k-points, 6 steps) on 16 vCPUs (AMD EPYC), summing to 24 min.", "r²SCAN single point, 4 runs (20 atoms, spin-polarised): from 1.9 min (1,083 k-points) to 6.3 min (874 k-points) on 4 vCPUs, summing to 15 min.", "r²SCAN single point (40 atoms, 190 k-points, spin-polarised, cell with vacuum): 8 s on one H100 GPU.", "r²SCAN single point, 4 runs (spin-polarised): from 2.7 min (40 atoms, 570 k-points) to 10 min (80 atoms, 38 k-points, cell with vacuum) on 16 vCPUs, summing to 21 min.", "Together these used 14 vCPU-hours and 8 s of an H100.", "These runs were for 5 cuts of its faces together."]}}